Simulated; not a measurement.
{"formula": "C16H12N2", "space_group": "P2_1/c", "property": "electric field gradients and quadrupole couplings", "method": {"name": "r²SCAN+rVV10", "program": "dft", "known_error": "In our tests on 74 crystals, 83 quadrupole couplings of various elements lay typically 10% from the measured ones, and within 25% four times in five, though small ones can be far off."}, "notes": ["The gradients are for atoms at rest. Vzz is the tensor's principal value of largest size. A coupling is the size of eQVzz/h, for the isotope's tabulated quadrupole moment Q (Stone, IAEA, INDC(NDS)-0833, 2021). A site's number counts its element's sites in the structure's order.", "Our tests had no ²H, and no ¹⁴N in a molecule. Where water or a CH₃, NH₃ or NH₄ group turns, a measured coupling is an average, and can be far smaller.", "The remaining notes are on the crystal's structure and ground state.", "In a crystal of molecules, the gap in r²SCAN+rVV10 was typically 35 to 45% narrower than by G₀W₀ in our tests."], "structure": {"cell": {"a": 7.67, "b": 5.757, "c": 14.761, "beta": 117.59}, "sites": [["C", "4e", 0.0623, 0.0603, 0.4781], ["C", "4e", 0.1255, 0.0373, 0.2365], ["C", "4e", 0.2774, 0.0373, 0.5498], ["C", "4e", 0.3255, 0.0115, 0.3105], ["C", "4e", 0.3786, 0.2166, 0.6176], ["C", "4e", 0.3786, 0.6666, 0.0523], ["C", "4e", 0.4242, 0.1921, 0.3789], ["C", "4e", 0.4246, 0.6941, 0.8125], ["H", "4e", 0.0216, 0.2438, 0.4648], ["H", "4e", 0.0282, 0.5186, 0.9043], ["H", "4e", 0.3016, 0.1238, 0.1151], ["H", "4e", 0.3016, 0.6963, 0.4979], ["H", "4e", 0.3443, 0.1516, 0.8775], ["H", "4e", 0.347, 0.6666, 0.2597], ["N", "4e", 0.0357, 0.5564, 0.3266]], "relaxed_in": "r²SCAN+rVV10", "starting_structure": "a measured one from the Crystallography Open Database"}, "values": {"sites": {"C1": {"Vzz_1e21_V_per_m2": -0.97, "asymmetry": 0.72}, "C2": {"Vzz_1e21_V_per_m2": -3.81, "asymmetry": 0.03}, "C3": {"Vzz_1e21_V_per_m2": 3.54, "asymmetry": 0.17}, "C4": {"Vzz_1e21_V_per_m2": -1.96, "asymmetry": 0.04}, "C5": {"Vzz_1e21_V_per_m2": 2.76, "asymmetry": 0.12}, "C6": {"Vzz_1e21_V_per_m2": 2.9, "asymmetry": 0.03}, "C7": {"Vzz_1e21_V_per_m2": 3.25, "asymmetry": 0.29}, "C8": {"Vzz_1e21_V_per_m2": 3.11, "asymmetry": 0.24}, "H1": {"Vzz_1e21_V_per_m2": 2.72, "asymmetry": 0.04, "isotope": "2H", "quadrupole_coupling_size_MHz": 0.188, "highest_NQR_line_MHz": 0.143}, "H2": {"Vzz_1e21_V_per_m2": 2.7, "asymmetry": 0.03, "isotope": "2H", "quadrupole_coupling_size_MHz": 0.186, "highest_NQR_line_MHz": 0.141}, "H3": {"Vzz_1e21_V_per_m2": 2.87, "asymmetry": 0.06, "isotope": "2H", "quadrupole_coupling_size_MHz": 0.199, "highest_NQR_line_MHz": 0.152}, "H4": {"Vzz_1e21_V_per_m2": 2.78, "asymmetry": 0.06, "isotope": "2H", "quadrupole_coupling_size_MHz": 0.192, "highest_NQR_line_MHz": 0.147}, "H5": {"Vzz_1e21_V_per_m2": 2.77, "asymmetry": 0.06, "isotope": "2H", "quadrupole_coupling_size_MHz": 0.191, "highest_NQR_line_MHz": 0.146}, "H6": {"Vzz_1e21_V_per_m2": 2.85, "asymmetry": 0.06, "isotope": "2H", "quadrupole_coupling_size_MHz": 0.197, "highest_NQR_line_MHz": 0.151}, "N": {"Vzz_1e21_V_per_m2": -7.71, "asymmetry": 0.15, "Vzz_axis": "towards a neighbouring C", "isotope": "14N", "quadrupole_coupling_size_MHz": 3.81, "highest_NQR_line_MHz": 3.0}}}, "ground_state": {"method": "r²SCAN+rVV10", "program": "dft", "energy_above_hull_meV_per_atom": 208, "magnetic_order": "none"}, "notes_on_the_results": {"notes": ["By Löwdin's projections, N's p orbital along the axis of Vzz holds 1.49 electrons, and the two across it 1.13 each on average. These counts move charge from anions to cations, so they compare only between sites with like neighbours, and to about 0.03 electron. In our tests such counts followed large changes of a gradient, but not always those of about 10%.", "The remaining notes are on the crystal's structure and ground state.", "Its volume ends 6% smaller than in the measured structure from which it began. The calculation leaves out thermal and zero-point expansion."]}, "run_times": {"this_property": ["r²SCAN+rVV10 single point with electric field gradients (60 atoms, 80 k-points): 16 s on 16 vCPUs (AMD EPYC).", "r²SCAN+rVV10 single point (60 atoms, 80 k-points): 26 s on 16 vCPUs (AMD EPYC).", "Together these used 11 vCPU-minutes."]}}